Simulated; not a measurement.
{"formula": "ZrGeTe", "space_group": "P4/nmm", "property": "phonon-limited electrical resistivity", "method": {"name": "Harmonic phonons and their coupling to the electrons by linear response in r²SCAN, without spin–orbit coupling, and then the Boltzmann equation, whose result our own script scales to the converged plasma energy", "program": "dft", "known_error": "In our tests it gave 0.35 to 1.6 times the measured resistivities of 37 compounds, and typically 0.85 times."}, "notes": ["The mesh of phonons stands for a supercell 15 Å wide. The electrons' smearing of 0.4 eV, with which the phonons were calculated, can hide a weak charge-density wave. For the sums over the Fermi surface, the phonons and their coupling were interpolated onto a much denser mesh.", "The resistivity that is given without an axis is the inverse of the conductivity's mean over directions, the mean free path is a mean too, and the plasma energy a root mean square.", "In our tests on 20 superconductors, λ in r²SCAN was typically 1.5 times the value inferred from experiment."], "caution": "The crystal's structure or ground state is in some doubt; see the notes after the results.", "values": {"resistivity_300K_microohm_cm": 19, "resistivity_by_axis_300K_microohm_cm": {"a": 14, "c": 150}, "resistivity_rise_300K_percent_per_K": 0.37, "resistivity_77K_microohm_cm": 2.7, "resistivity_of_8nm_wire_along_best_of_three_axes_300K_microohm_cm": 38, "current_weighted_mean_free_path_300K_nm": 16, "drude_lifetime_300K_fs": 21, "electronic_thermal_conductivity_by_wiedemann_franz_300K_W_per_m_K": 38, "plasma_energy_eV": 3.4, "plasma_energy_by_axis_eV": {"a": 4.1, "c": 1.2}, "root_mean_square_fermi_speed_1e6_m_per_s": 0.72, "states_of_both_spins_at_fermi_level_per_eV_per_atom": 0.21, "electron_phonon_coupling_lambda": 0.19, "transport_electron_phonon_coupling": 0.21, "phonon_energy_below_which_half_of_the_transport_coupling_lies_meV": 22, "phonon_energy_below_which_half_of_the_resistivity_at_77K_lies_meV": 18}, "measured": ["The measured resistivity is 50 μΩ cm, in the basal plane, 12 μΩ cm of it residual, at room temperature, by four-point measurement, on a single crystal (Hosen et al., arXiv:1711.08011, 2017).", "A measured resistivity includes scattering by defects, and in a magnet by spins.", "Measured: resistivity 50 μΩ cm (tetragonal ZrSiS-type (PbFCl-type), single crystal, in the basal plane, 300 K, four-point ac resistivity)."], "structure": {"origin_choice": 2, "cell": {"a": 3.764, "c": 10.11}, "sites": [["Zr", "2c", 0.25, 0.25, 0.2137], ["Ge", "2a", 0.75, 0.25, 0], ["Te", "2c", 0.25, 0.25, 0.6562]], "relaxed_in": "r²SCAN", "starting_structure": "a measured one from the Crystallography Open Database"}, "ground_state": {"method": "r²SCAN", "program": "dft", "energy_above_hull_meV_per_atom": 0, "magnetic_order": "none"}, "notes_on_the_results": {"notes": ["In μΩ cm, the resistivity is 1207 times the transport coupling, λ_tr, over the square of the plasma energy in eV, times 0.95 for how fully 300 K excites the phonons, and times 0.97 for the rest: the current favours the states that scatter least, and the bands change within kT of the Fermi level. The rise with temperature and the value at 77 K are by Ziman's formula, which at 77 K lay 10 to 80% above the full Boltzmann equation in our tests.", "The wire is a square one along a, the best of three directions at right angles, whose walls scatter every electron diffusely. Wires in other directions may differ: in our two tests on cubic metals, they gave up to 7% more in NiAl, and about twice as much in ReO₃.", "The mean free path isn't scaled to the converged plasma energy, and its convergence with the mesh for the Fermi surface wasn't checked. With an eighth of the points on the mesh for the Fermi surface, the resistivity comes out 4% lower, and changes by up to 6% along single directions, and the wire's differs by 1%. That is usually mostly the coarser mesh's own error, and no error bar. The full mesh's density of states is within 3% of the converged one. There were 3 runs, in which the phonons' mesh, the k-points and the Fermi surface's mesh stood for supercells of the following widths. At 11, 34 and 90 Å, the Fermi surface wasn't well resolved, and λ was 0.20. At 11, 34 and 135 Å, some phonons came out imaginary between the calculated wavevectors, and λ was 0.19. The run at 15, 29 and 117 Å gave this result. Since another run had very soft or imaginary phonons, the crystal may be nearly unstable, and the result is rougher than usual. At q = (0.5, 0, 0.5) and q = (0.5, 0.5, 0.5) in the reciprocal axes of the cell that is given, where a distortion would double the primitive cell, the phonons are merely interpolated, so an instability there could be missed.", "The remaining notes are on the crystal's structure and ground state.", "The crystal's relaxation moved far from the starting structure.", "Its volume ends 11% larger and its cell's c ends 18% longer than in the measured structure from which it began, which is beyond the usual error."]}, "run_times": {"this_property": ["r²SCAN single point (6 atoms, 72 k-points): 6 s on 4 vCPUs (AMD EPYC).", "r²SCAN relaxation (6 atoms, 256 k-points, 6 steps): 20 s on 4 vCPUs (AMD EPYC).", "r²SCAN relaxation (6 atoms, 588 k-points, 6 steps): 10 s on 16 vCPUs (AMD EPYC).", "r²SCAN DFPT electron–phonon coupling with its ground state, Boltzmann resistivity and Eliashberg equations, 3 runs (6 atoms): from 14 min (128 k-points, 16-point q-mesh, 8,192-point fine k- and q-mesh) to 31 min (486 k-points, 18-point q-mesh, 31,104-point fine k- and q-mesh) on 60 vCPUs (Intel Xeon), summing to 76 min.", "Together these used 76 vCPU-hours."]}}